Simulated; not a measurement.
{"formula": "Ag4ZrSe4", "space_group": "I-42m", "property": "refractive index and optical absorption", "method": {"name": "r²SCAN+rVV10 by independent particles, moved to HSE06's gap, without excitons, local fields, phonons or spin–orbit coupling", "program": "dft", "known_error": "In our tests on 54 crystals with direct gaps over 1.2 eV, it missed the refractive index measured below the gap by 3% on average, while Abbe numbers were about a quarter too high, and absorption near the edge was often only half the measured."}, "notes": ["The onsets share the error of HSE06's gap. In our tests on nine compounds of Cu with an early transition metal, HSE06 was usually too wide, by 0.3 eV on average, and in two such oxides of Ag it was within 0.25.", "The remaining notes are on the crystal's structure and ground state.", "r²SCAN+rVV10 puts Cu's and Ag's filled d levels too high, so such a compound's gap is typically 0.6 to 1.1 eV too narrow, and can close."], "structure": {"cell": {"a": 6.235, "c": 11.824}, "sites": [["Ag", "4c", 0, 0.5, 0], ["Ag", "4e", 0, 0, 0.2642], ["Zr", "2a", 0, 0, 0], ["Se", "8i", 0.2375, 0.2375, 0.1251]], "relaxed_in": "r²SCAN+rVV10", "starting_structure": "a calculated one from the Alexandria database"}, "values": {"refractive_index_at_long_wavelengths": 2.62, "electronic_permittivity": 6.87, "refractive_index_at_589_nm": 2.9, "refractive_index_at_589_nm_by_polarisation": {"across c": 2.9, "along c": 2.88}, "birefringence_at_long_wavelengths": 0.031, "birefringence_at_589_nm": 0.025, "abbe_number": null, "onset_of_direct_absorption_at_1_per_μm_eV": 2.41, "onset_above_band_gap_eV": 0.47, "onset_of_direct_absorption_at_10_per_μm_eV": 3.26, "direct_absorption_at_589_nm_per_μm": 0, "efficiency_of_an_ideal_solar_cell_0.5_μm_thick_by_direct_absorption_percent": 10.9}, "ground_state": {"method": "r²SCAN+rVV10", "program": "dft", "energy_above_hull_meV_per_atom": 80, "magnetic_order": "none"}, "notes_on_the_results": {"notes": ["Every transition is moved up by 0.68 eV, which makes the least direct gap 2.39 eV, as in HSE06. The band gap in HSE06 is 1.94 eV, and without phonons nothing is absorbed between the two.", "The transition across r²SCAN+rVV10's least direct gap, at Γ, is allowed: its Kane energy 2|p|²/m is 2.59 eV, as a mean over polarisations (3.9 across c and 0.00 along c). That is summed over the 2 transitions within about 0.03 eV of the lowest. Another strong transition lies only 0.04 eV higher, and isn't counted.", "The polarisations' onsets lie close together: their spread, from where one reaches 1 per μm to where all do, is 0.03 eV.", "Up to 9 eV, the mean ε₂, smoothed, has peaks of 11 at 3.9 eV, 11 at 4.5 eV and 6.9 at 7.6 eV.", "The mean index rises by 0.3059 from 656 to 486 nm, for an Abbe number of 6.2, which doesn't count, since the crystal absorbs at or near those wavelengths.", "Sunlight (AM1.5G) offers 16.0 mA/cm² above the band gap of 1.94 eV, of which a film 500 nm thick on a mirror, with no reflection at its front, absorbs 7.3 by direct transitions. With only the radiative loss of a perfect absorber with that gap, a film's efficiency would be 10.9%. With so indirect a gap a real film also absorbs with a phonon's help, as silicon does, and could be far more efficient."]}, "run_times": {"this_property": ["HSE06 single point with band energies (9 atoms, 75 k-points, bands at 6 k-points): 53 s on 16 vCPUs (AMD EPYC).", "r²SCAN+rVV10 single point with independent-particle optics, 2 runs (9 atoms, 75 k-points): 32 s (1 k-point for the optics, 22 empty bands) and 2.6 min (48 empty bands) on 4 vCPUs (AMD EPYC).", "Together these used 27 vCPU-minutes."]}}